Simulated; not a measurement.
{"formula": "RbSc(SeO3)2", "space_group": "P6_3mc", "property": "the gap's shift by zero-point motion and by warming, and its slope", "method": {"name": "the gap with temperature, starting from the crystal as relaxed in r²SCAN", "program": "VASP 6.6.1; our DFT code; the learned potential PET-OMAD", "settings": {"functional": "r2SCAN"}, "run_in": "r²SCAN", "in_general": "Second-order perturbation theory (Allen, Heine and Cardona, non-adiabatic) shifts the ground state's band edges by PBEsol's or r²SCAN's harmonic phonons, corrected for long polar waves. Thermal expansion comes from a learned potential, which relaxes the crystal itself, and its effect from the ground state's method. Anharmonicity, spin–orbit coupling and excitons are omitted. PBE's zero-point shifts mostly lie within 25% of measured ones (Miglio and others, 2020), and slopes are usually too gentle. A run that names no functional takes r²SCAN where the tool allows that for the crystal, and otherwise PBEsol. In our tests on 15 crystals, r²SCAN's zero-point shifts were 40% over measured ones at the median. PBEsol's shifts are ABINIT's or Quantum ESPRESSO 7.5's, with our own pseudopotentials. r²SCAN's are VASP's, from displaced supercells. Our scripts join the sums and work out α, the expansion, supercells' force constants and, outside ABINIT, the longest waves."}, "structure": {"cell": {"a": 5.622, "c": 12.263}, "sites": [["Rb", "2b", "1/3", "2/3", 0], ["Sc", "2b", "1/3", "2/3", 0.3092], ["Se", "2a", 0, 0, 0.3441], ["Se", "2b", "1/3", "2/3", 0.6527], ["O", "6c", 0.1559, 0.8441, 0.4084], ["O", "6c", 0.4904, 0.5096, 0.7119]], "relaxed_in": "r²SCAN", "starting_structure": "a measured one from the Crystallography Open Database"}, "values": {"zero-point_shift_of_the_gap_with_r²SCAN's_phonons_in_meV": null, "shift_of_the_gap_at_300_K_from_the_static_crystal's_with_r²SCAN's_phonons_in_meV": null, "change_of_the_gap_with_temperature_near_300_K_with_r²SCAN's_phonons_in_meV/K": null, "change_of_the_gap_with_temperature_near_300_K_at_a_fixed_lattice_with_r²SCAN's_phonons_in_meV/K": null, "zero-point_shift_of_the_gap_at_a_fixed_lattice_with_r²SCAN's_phonons_in_meV": null, "shift_of_the_gap_at_300_K_at_a_fixed_lattice_with_r²SCAN's_phonons_in_meV": null, "band_gap_at_300_K_with_r²SCAN's_phonons_in_eV": null, "Fröhlich_coupling_α_of_the_more_strongly_coupled_carrier_with_r²SCAN's_phonons": null}, "notes_on_the_results": {"notes": ["The gap with temperature, by the non-adiabatic theory of Allen, Heine and Cardona in VASP, with r²SCAN's electrons and harmonic phonons in the ground state's own cell: no result. In r²SCAN it has an imaginary phonon, of 5i meV, at Γ, so there are no harmonic vibrations to average over. So soft a mode depends on the functional and the meshes, and needn't mean that the crystal distorts."]}, "run_times": {"this_calculation": ["Our DFT code, r²SCAN single point (20 atoms, 32 k-points): 18 s on 4 vCPUs (Intel Xeon).", "Our DFT code, r²SCAN DFPT permittivity and Born charges with their ground state (20 atoms, 32 k-points, further k-points of its own for the field's response): 23 s on 16 vCPUs (Intel Xeon).", "The learned potential PET-OMAD, relaxation, and quasi-harmonic phonons in supercells (20-atom unit cell): 2.7 min on 4 vCPUs (AMD EPYC)."]}}